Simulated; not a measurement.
{"formula": "Ag5CuS3", "space_group": "C2/m", "property": "Bader charges", "method": {"name": "r²SCAN, with Bader's analysis of the density", "program": "our DFT code", "known_error": "In our tests on over 100 crystals, our DFT code's and VASP's mean charges of an element differed by 0.01 e in the median, and by about 0.3 e at most, in perchlorates, where our DFT code's match a calculation with all the electrons."}, "notes": ["Sites are numbered by element in the order of the structure's list, and are given only where an element's atoms differ by 0.05 e or more.", "A Bader charge is not an oxidation state: in a salt it's usually smaller, and in an alloy it also counts how the atoms share the space.", "Our own script averages the atoms' charges, and gives any maximum of the density on a bond between two like atoms of a non-metal or metalloid to those atoms.", "Electrons between the atoms, as in an electride, count as an atom's unless the density has a maximum there.", "The remaining notes are on the crystal's structure and ground state.", "r²SCAN puts Cu's and Ag's filled d levels too high, so such a compound's gap is typically 0.6 to 1.1 eV too narrow, and can close."], "values": {"mean_charges_e": {"Ag": 0.35, "Cu": 0.5, "S": -0.76}, "charges_of_unlike_sites_e": {"Ag1": 0.35, "Ag2": 0.33, "Ag3": 0.33, "Ag4": 0.38, "S1": -0.85, "S2": -0.82, "S3": -0.69, "S4": -0.75}, "mean_basin_volumes_Å3": {"Ag": 19.9, "Cu": 14.9, "S": 21.5}}, "structure": {"cell": {"a": 10.852, "b": 7.957, "c": 8.437, "beta": 100.43}, "sites": [["Ag", "4g", 0, 0.315, 0], ["Ag", "4i", 0.2758, 0, 0.0948], ["Ag", "4i", 0.4876, 0, 0.6749], ["Ag", "8j", 0.1449, 0.2072, 0.6821], ["Cu", "4i", 0.0721, 0, 0.2649], ["S", "2a", 0, 0, 0], ["S", "2c", 0, 0, 0.5], ["S", "4i", 0.2927, 0, 0.3884], ["S", "4i", 0.3129, 0, 0.8228]], "relaxed_in": "r²SCAN", "starting_structure": "a calculated one from the Alexandria database"}, "ground_state": {"method": "r²SCAN", "program": "our DFT code", "energy_above_hull_meV_per_atom": 82, "magnetic_order": "none"}, "run_times": {"this_property": ["Our DFT code, r²SCAN single point with Bader charges (18 atoms, 288 k-points): 30 s on 16 vCPUs (AMD EPYC)."]}}